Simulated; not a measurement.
{"formula": "La2MgNi3Ga4", "space_group": "P-4m2", "property": "relaxed structure and formation energy", "method": {"name": "r²SCAN", "program": "dft", "known_error": "On alloys and other crystals with few anions or none in our tests, it missed measured formation enthalpies by 0.05 eV per atom and volumes by 1.5% on average. Its competing phases and elements may have used any of our builds. Put on one zero, their energies agreed within 0.13 meV per atom in nine of ten, but about one magnetic run in fifty ended in another state."}, "notes": ["A learned potential took the relaxation's first steps, and DFT finished it. No distortion of lower symmetry was looked for, except any that an order of spins or orbitals brings, so the crystal may be unstable against one.", "The hull is built from a list of measured and predicted phases of these elements, in the same method. Most of those were relaxed by a learned potential and then loosely by DFT, which in a few left the potential's cell as it was.", "In our tests the cohesive energies of 22 transition metals missed by 0.4 eV per atom on average, and a compound carries its elements' errors in proportion.", "The states at the Fermi level are averaged over about 0.1 eV.", "A label such as Ni1 counts that element's sites, in the structure's order.", "Our list of phases has no other structure of this formula, so none was compared."], "structure": {"cell": {"a": 4.193, "c": 10.567}, "sites": [["La", "2g", 0, 0.5, 0.267], ["Mg", "1a", 0, 0, 0], ["Ni", "1b", 0.5, 0.5, 0], ["Ni", "2g", 0, 0.5, 0.6219], ["Ga", "1c", 0.5, 0.5, 0.5], ["Ga", "1d", 0, 0, 0.5], ["Ga", "2g", 0, 0.5, 0.8503]], "relaxed_in": "r²SCAN", "before_relaxation": {"source": "a calculated one from the Alexandria database", "space_group": "P-4m2", "cell": {"a": 4.202, "c": 10.72}, "sites": [["La", "2g", 0, 0.5, 0.2687], ["Mg", "1a", 0, 0, 0], ["Ni", "1b", 0.5, 0.5, 0], ["Ni", "2g", 0, 0.5, 0.6239], ["Ga", "1c", 0.5, 0.5, 0.5], ["Ga", "1d", 0, 0, 0.5], ["Ga", "2g", 0, 0.5, 0.85]]}}, "values": {"formation_energy_eV_per_atom": -0.508, "energy_above_hull_meV_per_atom": 74, "cohesive_energy_eV_per_atom": 4.0, "band_gap_eV": 0.0, "states_at_fermi_level_per_eV_per_atom": 0.68, "unenhanced_sommerfeld_coefficient_mJ_per_K2_per_mol_of_atoms": 1.61, "density_g_per_cm3": 6.77, "volume_Å3_per_atom": 18.58, "magnetic_order": "none", "dimensions_of_bonding": 3, "is_polar": false, "nearest_neighbours_Å": {"Ni–Ga": 2.41, "Mg–Ga": 2.63, "La–Ni": 3.19}, "neighbours": {"La": "6 Ni (4 at 3.19 and 2 at 3.52 Å), 8 Ga (4 at 3.21 and 4 at 3.23 Å) and 2 Mg at 3.52 Å", "Mg": "4 Ga at 2.63 Å, 4 Ni at 2.96 Å and 4 La at 3.52 Å [distorted cuboctahedron]", "Ni1": "4 Ga at 2.63 Å, 4 Mg at 2.96 Å and 4 La at 3.52 Å [distorted cuboctahedron]", "Ni2": "5 Ga (1 at 2.41 and 4 at 2.46 Å) and 4 La at 3.19 Å", "Ga1 and Ga2": "4 Ni at 2.46 Å, 4 Ga at 2.96 Å and 4 La at 3.23 Å [distorted cuboctahedron]", "Ga3": "3 Ni (1 at 2.41 and 2 at 2.63 Å), 2 Mg at 2.63 Å and 4 La at 3.21 Å"}, "shortest_distances_of_other_pairs_Å": {"Ni–Ni": 3.93}, "lowest_mixture_of_other_formulas": [{"formula": "LaNiGa2", "space_group": "Cmmm", "share_of_atoms": 0.4, "formation_energy_eV_per_atom": -0.672, "structure_is_from": "the Materials Project"}, {"formula": "Mg2Ni3Ga", "space_group": "R-3m", "share_of_atoms": 0.3, "formation_energy_eV_per_atom": -0.326, "structure_is_from": "OQMD"}, {"formula": "LaGa2", "space_group": "P6/mmm", "share_of_atoms": 0.15, "formation_energy_eV_per_atom": -0.819, "structure_is_from": "the Materials Project"}, {"formula": "LaNiGa", "space_group": "P2_1/c", "share_of_atoms": 0.15, "formation_energy_eV_per_atom": -0.615, "structure_is_from": "the Materials Project"}], "energy_above_that_mixture_meV_per_atom": 74}, "notes_on_the_results": {"notes": ["The formation energy is relative to double hcp La, hcp Mg, ferromagnetic fcc Ni and α-Ga.", "No lower state came from starting with parallel or opposed spins. The first, coarse run had moments, which died in the relaxation."]}, "run_times": {"relaxation_and_ground_state": ["The learned potential PET-OMat, first guess at the structure, which DFT may not use (10 atoms): 11 s on 4 vCPUs (AMD EPYC).", "r²SCAN single point, 8 runs (10 atoms): from 8 s (196 k-points, light settings) to 24 s (486 k-points) on 4 vCPUs (AMD EPYC), summing to 2.1 min.", "r²SCAN single point, 3 runs (20 atoms, spin-polarised, light settings): from 20 s (100 k-points) to 33 s (128 k-points) on 16 vCPUs (AMD EPYC), summing to 78 s.", "r²SCAN relaxation, 2 runs (10 atoms, 196 k-points, spin-polarised, 5 steps): 18 s each on 16 vCPUs (AMD EPYC).", "r²SCAN single point with band energies (10 atoms, 256 k-points, bands at 126 k-points): 12 s on 16 vCPUs (AMD EPYC).", "Together these used 43 vCPU-minutes."]}}